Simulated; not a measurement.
{"formula": "Sc4CoCu2Zn", "space_group": "R-3m", "property": "magnetocrystalline anisotropy and orbital moments", "method": {"name": "r²SCAN with spin–orbit coupling, in the projected form, by second variation, summed by tetrahedra", "program": "dft", "known_error": "On 20 ferromagnetic metals in our tests, given their measured structures and orders, it had the measured easy direction for 16 and the anisotropy constant within a factor of two for 10, but another order can reverse its sign. r²SCAN has no unique form for spins that can tilt. On 60 random magnets with small cells, in the DFT code but with smearing, older PAW data and coarser k-meshes, the spin–orbit part in its multicollinear form, which we trust less, differed from the projected form's by a median of 21%, and had the other sign for 6. In the projected form, second variation came within 10% of self-consistent runs for 56 of the 58 of those that had both."}, "notes": ["The anisotropy is for 0 K, and includes the dipolar energy. We haven't tested the orbital moments against measurements.", "An element's sites are numbered as they come in the structure.", "The remaining notes are on the crystal's structure and ground state.", "r²SCAN puts the magnetic metals Cr, Fe and Co too low in energy beside many of their compounds, so one that has been made can seem unstable, most of all where that element is among its competing phases.", "r²SCAN can give a metal moments that are too large, or that the real one lacks, and can choose the wrong order."], "caution": "Some of these results are doubtful; see the notes after them.", "structure": {"cell": {"a": 4.578, "c": 22.496}, "sites": [["Sc", "6c", 0, 0, 0.1204], ["Sc", "6c", 0, 0, 0.3711], ["Co", "3a", 0, 0, 0], ["Cu", "6c", 0, 0, 0.2492], ["Zn", "3b", 0, 0, 0.5]], "relaxed_in": "r²SCAN", "starting_structure": "a calculated one from the Alexandria database"}, "values": {"anisotropy_constant_MJ_per_m3": 0.0041, "anisotropy_energy_meV_per_magnetic_atom": 0.0035, "easy_axis": "c", "direction_is_clear_of_the_k_point_error": true, "orbital_moments_μB": {"spins along c": {"Sc1": 0.001, "Sc2": -0.006, "Co": 0.048}, "spins along a": {"Sc1": -0.003, "Sc2": -0.002, "Co": 0.05}}}, "ground_state": {"method": "r²SCAN", "program": "dft", "energy_above_hull_meV_per_atom": 26, "magnetic_order": "ferromagnetic"}, "notes_on_the_results": {"notes": ["Spin–orbit coupling is added to the collinear state by second variation. In r²SCAN the spin moments within atomic spheres are Sc1 −0.06, Sc2 −0.15, Co 1.35, Zn 0.04 μB.", "The easy axis is c. Spins at right angles to it, along a, cost 0.0035 meV per magnetic atom more, so K = 0.0041 MJ/m³, to within about 0.0011 from the k-points and how they are summed.", "In meV per magnetic atom, the energy along a less that along c is made of +0.0021 from spin–orbit coupling in second variation with smearing, +0.0018 from removing the smearing and −0.0005 from the dipolar fields between the atoms (without a sample's shape). Half the change in each element's spin–orbit energy is Sc −0.0042, Co +0.0005, Cu −0.0033, Zn +0.0091. That splits what two elements cause together equally between them, and would add up to the first part if second order were exact. The shares leave out what removing the smearing adds, so they are at best a rough guide to which element causes the anisotropy.", "Orbital moments are means over a site's atoms, projected on orthogonalised (Löwdin) atomic orbitals, in second variation, and positive where parallel to the atom's spin.", "The elements' parts nearly cancel, so second variation may be far off a self-consistent result.", "The dipolar part is summed over the spin density of the run without spin–orbit coupling. It leaves out each atom's field on itself, taking an atom to be all the points that lie nearest to it. With touching spheres as the atoms, it would be −0.0006 meV per magnetic atom, in place of −0.0005.", "In its projected form, r²SCAN sees the spin density only along the direction that is being tested, so a tilt of the spins away from that direction has no exchange field.", "The finest k-mesh has 2,048 points. The directions' energies are summed on it by tetrahedra, which have no smearing but converge more slowly with the k-mesh. The density, the spin and orbital moments and the elements' shares have a Gaussian smearing of 0.1 eV. The PAW data and the cutoff, of 561 eV, are the defaults of the DFT code."]}, "run_times": {"this_property": ["r²SCAN single point (8 atoms, 256 k-points, spin-polarised): 23 s on 4 vCPUs (Intel Xeon).", "NumPy and SciPy, dipolar sum over the spin density: 4 s on 4 vCPUs (Intel Xeon).", "r²SCAN single point with force-theorem magnetic anisotropy, continued from the converged state (8 atoms, 256 k-points, 2,048-point k-mesh for the non-self-consistent bands, spin-polarised): 2.0 min on 4 vCPUs (Intel Xeon).", "Together these used 10 vCPU-minutes."]}}